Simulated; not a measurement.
{"formula": "IrIn2", "space_group": "Fddd", "property": "Bader charges", "method": {"name": "r²SCAN, with Bader's analysis of the density", "program": "our DFT code", "known_error": "In our tests on over 100 crystals, our DFT code's and VASP's mean charges of an element differed by 0.01 e in the median, and by about 0.3 e at most, in perchlorates, where our DFT code's match a calculation with all the electrons."}, "notes": ["Sites are numbered by element in the order of the structure's list, and are given only where an element's atoms differ by 0.05 e or more.", "A Bader charge is not an oxidation state: in a salt it's usually smaller, and in an alloy it also counts how the atoms share the space.", "Our own script averages the atoms' charges, and gives any maximum of the density on a bond between two like atoms of a non-metal or metalloid to those atoms.", "Electrons between the atoms, as in an electride, count as an atom's unless the density has a maximum there.", "The values leave out spin–orbit coupling.", "The remaining notes are on the crystal's structure and ground state.", "A real form can lie above another if it is made at high pressure or temperature. DFT can also misrank two forms, as r²SCAN puts rutile above anatase, and hcp Co above bcc."], "structure": {"origin_choice": 2, "cell": {"a": 5.356, "b": 9.92, "c": 18.046}, "sites": [["Ir", "16g", 0.125, 0.125, 0.256], ["In", "16f", 0.125, 0.2793, 0.125], ["In", "16g", 0.125, 0.125, 0.5388]], "relaxed_in": "r²SCAN", "starting_structure": "a calculated one from the Materials Project"}, "values": {"mean_charges_e": {"Ir": -1.08, "In": 0.54}, "charges_of_unlike_sites_e": {"In1": 0.6, "In2": 0.48}, "mean_basin_volumes_Å3": {"Ir": 21.4, "In": 19.2}}, "ground_state": {"method": "r²SCAN", "program": "our DFT code", "energy_above_hull_meV_per_atom": 29, "magnetic_order": "none"}, "notes_on_the_results": {"notes": ["The remaining notes are on the crystal's structure and ground state.", "The crystal lies 29 meV per atom above another structure of this formula, one from Alexandria in space group Fm-3m."]}, "run_times": {"this_property": ["Our DFT code, r²SCAN single point with Bader charges (12 atoms, 384 k-points): 15 s on 16 vCPUs (Intel Xeon)."]}}